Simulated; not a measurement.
{"formula": "In8Ga", "space_group": "I4/mmm", "property": "orbital make-up of the electronic states", "method": {"name": "r²SCAN, with Löwdin's projections of the states", "program": "our DFT code", "known_error": "In our tests on 61 crystals, our DFT code and VASP agreed within 0.05 eV on a centre and 1 point on a share nine times in ten, but another choice of orbitals often changes a share by 10 to 60% of itself, and typically moves a centre by 0.1 eV, or by 0.3 for an early metal's d and 0.7 for a metal's p."}, "notes": ["Our DFT code projects the states on free atoms' orbitals, made orthogonal by Löwdin's method, and our own script averages over energy, so counts and shares are approximate.", "A shell's centre is the mean energy of the middle 80% of its filled states, over all its element's atoms, and its marks are the means around their 10% and 90% points. Its count includes its share of the bonds, so a formally empty shell has one too.", "Energies are from the Fermi level, and states are counted down to −17 eV. A shell may have gaps between its marks, so its centre is a mean and needn't be a level. Weight in a distant band can pull a mark far out, and the centre too.", "Densities of states are of both spins, and are converged to about 5%, except beside narrow peaks and in dips. Those at the Fermi level are averaged over about 0.1 eV, so beside a steep edge they take in its tail.", "The rest of the states lies in shells that aren't named, such as most elements' outer s, or in no orbital, as between the atoms.", "These states are calculated without spin–orbit coupling, which would split In 5p."], "structure": {"cell": {"a": 9.781, "c": 4.763}, "sites": [["In", "8h", 0.3367, 0.3367, 0], ["In", "8i", 0.3293, 0, 0], ["Ga", "2a", 0, 0, 0]], "relaxed_in": "r²SCAN", "starting_structure": "a calculated one from the Alexandria database"}, "values": {"filled_shells": {"In 5s": {"electrons_per_atom": 1.3, "centre_eV": -4.51, "lower_mark_eV": -8.5, "upper_mark_eV": -1.0}, "In 5p": {"electrons_per_atom": 1.7, "centre_eV": -3.76, "lower_mark_eV": -8.1, "upper_mark_eV": -0.6}, "Ga 4s": {"electrons_per_atom": 1.4, "centre_eV": -4.92, "lower_mark_eV": -8.7, "upper_mark_eV": -1.3}, "Ga 4p": {"electrons_per_atom": 1.7, "centre_eV": -3.47, "lower_mark_eV": -7.9, "upper_mark_eV": -0.5}}, "states_at_the_fermi_level_per_eV_per_atom": 0.38, "mean_states_per_eV_per_atom_in_ranges_from_the_fermi_level": {"−1.5 to 0 eV": 0.43, "−0.3 to 0 eV": 0.37, "0 to 0.3 eV": 0.41, "0 to 1.5 eV": 0.45}, "shares_at_the_fermi_level_percent": {"In 5p": 56, "In 5s": 30, "Ga 4p": 8, "Ga 4s": 3, "the rest": 3}, "states_at_the_fermi_level_per_eV_per_atom_of_its_element": {"In 5s": 0.13, "In 5p": 0.24, "Ga 4s": 0.11, "Ga 4p": 0.28}}, "ground_state": {"method": "r²SCAN", "program": "our DFT code", "energy_above_hull_meV_per_atom": 47, "magnetic_order": "none"}, "notes_on_the_results": {"notes": ["Within 1.5 eV of the Fermi level the density of states, per eV and atom and averaged over about 0.1 eV, is highest (0.50) at +0.55 eV. Within 1.5 eV of the Fermi level it is lowest (0.37) at −0.20 eV."]}, "run_times": {"this_property": ["Our DFT code, r²SCAN single point with density of states (9 atoms, 8×8×8 k-mesh, 15×15×15 k-mesh for the density of states): 33 s on 16 vCPUs (AMD EPYC)."]}}